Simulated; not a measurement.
{"property": "adsorption energy", "adsorbate": "BH3", "adsorbate_name": "borane", "adsorbate_formula": "H3B", "surface": "bare Mo(110)", "series": ["Adsorption of compounds of B on bare Mo(110), changing the ligands", "Adsorption of the compounds MH3 on bare Mo(110), changing the central atom M", "Adsorption of BH3 on the close-packed faces of bare metals, changing the metal", "Adsorption of BH3 on the metals, nitrides and oxides that meet in selective deposition, changing the surface"], "definition": "The energy of the slab with one adsorbate, less those of the relaxed clean slab and the free adsorbate, so that a negative one means binding. It has no zero-point, thermal or spin–orbit term.", "method": "Plane-wave PAW DFT, with a dipole correction and Gaussian smearing of 0.2 eV, extrapolated to none. r²SCAN+rVV10 relaxed the slabs at a cutoff of 570 eV with a Γ-centred 3×3 mesh. rev-vdW-DF2, vdW-DF2 and RPBE each relaxed the lowest structure and its references again, with no search of its own (so a looser form may be lower in it) and with the slab scaled to its own lattice, at 510 eV (570 for vdW-DF2). The free adsorbate is in a box, at Γ with 0.01 eV of smearing. The DFT code's cutoffs are the middle of a smooth edge, and its single points have its search for lower electronic states. The slab's runs have no spin.", "slab": "The slab was cut from the bulk crystal, with 4 atomic layers. The lowest 2 are held at the bulk's places. Its cell has 64 Mo, and one adsorbate on one side, which is 0.89 per nm².", "search": "The learned potential PET-MAD with D3 and another learned potential proposed poses from 208 starts and 48 further moves. DFT took a few steps in 6 trials, and went on to relax 2. The search was for the whole molecule, and didn't look for its reactions, whose products may lie much lower. Starts were put in contact, so a barrier may lie between the gas and a structure here.", "known_errors": "Against 16 measured energies of NH₃ and small organic molecules on Cu, Ag, Au and Pt, r²SCAN+rVV10 failed our check. It missed them by 0.22 eV on average (31% of their mean), always binding too strongly, and changes between like cases by 0.22 eV (42%). The other methods' errors in the energies were 11% in rev-vdW-DF2, 34% in vdW-DF2 and 55% in RPBE (4 cases). None of those adsorbates had B. Against the RPA on its own structures, on Cu, Ru, Mo and TiN, r²SCAN+rVV10 bound molecules more strongly by 0.42 eV on average (44%, in 38 cases), and atoms and radicals by 0.45 eV (12%, in 17). rev-vdW-DF2 did so by 21% and 13%. In 70 random cases, two searches that were at least as thorough as this one differed by over 0.05 eV in five (by up to 1.2 eV, or about 50%), and in a sixth only one of them found a minimum with the molecule whole. So a lower structure is missed in a few per cent or more. In 25 cases, 1.3 to 2 times the area moved the energy by 0.02 eV on average (1%), and 0.19 at most. On ten metallic faces two more held layers moved CO's and O's energies by 0.06 eV on average (2%), and by 0.13 at most.", "notes": ["The energies count from a single molecule, but its vapour can be largely dimers or larger clusters, from which it would bind less strongly."], "adsorption_energy_eV": {"r²SCAN+rVV10": -3.18, "rev-vdW-DF2": -2.97, "vdW-DF2": -2.02, "RPBE": -2.48}, "agreement": "The 4 functionals agree on the sign. They span 1.16 eV, or 36% of r²SCAN+rVV10's value.", "the_same_from_half_of_B2H6_eV": {"r²SCAN+rVV10": -2.1, "rev-vdW-DF2": -1.95, "vdW-DF2": -1.31, "RPBE": -1.51}, "log10_of_the_desorption_rate_per_s": {"about": "Only an estimate, which takes the binding energy for the barrier. Its prefactor of 1e15 per second is assumed, and could be off by two or three powers of ten. Each 0.1 eV of error in the energy is about another, and r²SCAN+rVV10 mostly binds too strongly, so the true rate is probably higher, and may lie outside the range. A reaction may come first.", "150 °C": {"r²SCAN+rVV10": -23, "range_over_the_functionals": [-23, -9]}, "300 °C": {"r²SCAN+rVV10": -13, "range_over_the_functionals": [-13, -3]}}, "in_r²SCAN+rVV10": {"geometry": {"about": "A bond here is a distance within 0.4 Å of the sum of two covalent radii, or 0.3 Å with H.", "binding": "Its B is bonded to 3 Mo of the surface; 3 of its H are each bonded to 1 Mo of the surface.", "bonds_to_the_surface": {"adsorbate B (which had bonds to 3 H) to surface Mo": {"ang": [2.29, 2.29, 2.29], "bond_index_ICOBI": [0.39, 0.42, 0.42]}, "adsorbate H (which had bonds to 1 B) to surface Mo": {"ang": [1.95, 2.04, 2.04], "bond_index_ICOBI": [0.16, 0.12, 0.12]}}, "height_of_its_lowest_B_over_the_outermost_Mo_ang": 1.58, "its_most_changed_bonds_free_and_adsorbed_ang": {"B–H": [[1.191, 1.284], [1.19, 1.263], [1.19, 1.263]]}, "angles_free_and_adsorbed_deg": {"at its bonded B": [[120.0, 120.0, 120.0], [109.6, 109.6, 112.4]]}, "largest_move_in_the_slab_but_for_H_ang": {"Mo": 0.1}, "shortest_distance_to_its_periodic_images_ang": 8.82}, "parts_of_the_energy_eV": {"straining_the_slab": 0.12, "straining_the_adsorbate": 1.03, "joining_the_two_in_those_shapes": -4.33}, "rVV10's_term_within_the_whole_eV": -0.19, "bader_charges_e": {"net_on_the_adsorbate's_atoms": -0.77, "at_its_closest_bonds_before_and_after": {"adsorbate B (which had bonds to 3 H)": [1.93, 0.96], "adsorbate H (which had bonds to 1 B)": [-0.64, -0.56], "surface Mo": [-0.07, 0.23]}}, "dipole_of_the_free_adsorbate_debye": 0.0, "work_function_clean_and_covered_eV": [4.74, 4.67], "d_band_centre_of_the_clean_site_from_the_fermi_level_eV": {"Mo": -0.22}, "vibrations": {"about": "Harmonic and unscaled. The slab is fixed. Modes against the surface are rough, and those under 100 cm⁻¹ aren't listed.", "free_per_cm": [2690, 2689, 2552, 1195, 1195, 1156], "adsorbed_per_cm": [2108, 2065, 1913, 1238, 1035, 953, 717, 716, 511, 476, 374, 318], "change_of_zero_point_energy_on_adsorption_eV": 0.06}, "structure": {"about": "In Å, from the slab's nearest atom, with z along the outward normal.", "cell_ang": [[10.891, 0.0, 0.0], [-3.63, 10.268, 0.0], [0.0, 0.0, 24.0]], "adsorbate": ["B 1.39 -0.98 1.54", "H 2.45 -0.45 1.96", "H 0.38 -0.27 1.90", "H 1.24 -2.16 1.96"], "nearest_atoms_of_the_slab": ["Mo 0.00 0.00 0.00", "Mo 1.00 -2.63 -0.01", "Mo 2.81 -0.06 -0.01", "Mo 3.76 -2.66 -0.06", "Mo -0.84 2.53 -0.05", "Mo -2.67 -0.05 -0.05", "Mo -1.76 -2.62 -0.06", "Mo 1.88 2.53 -0.06", "Mo 5.53 -0.05 -0.05", "Mo 1.89 -5.19 -0.05", "Mo 1.88 -1.33 -2.18"]}}, "as_the_other_functionals_relaxed_it": {"rev-vdW-DF2": {"lattice_longer_by_percent": 0.1, "bond_from_its_B_to_Mo_ang": 2.29}, "vdW-DF2": {"lattice_longer_by_percent": 2.7, "bond_from_its_B_to_Mo_ang": 2.36}, "RPBE": {"lattice_longer_by_percent": 1.0, "bond_from_its_B_to_Mo_ang": 2.31}}, "orbital_levels_from_the_vacuum_eV": {"about": "An empty level within 1.2 eV of the vacuum is left out.", "r²SCAN+rVV10": {"free_adsorbate": {"highest_filled": -8.79, "lowest_empty": -2.52}}}, "runs_below": "They are those on the slab with its adsorbate, and any that ran out of memory. The references' had like inputs, and are left out with their warnings. The first steps were stopped after six on purpose, which the DFT code can call a failure.", "run_times": ["relaxations with a learned potential, and not DFT (68 atoms): 17 s on one shared H100.", "search for poses with the learned potential PET-MAD-S 1.6.0 and D3 (68 atoms): 350 s on 16 vCPUs (Intel Xeon).", "r²SCAN+rVV10 first steps from several poses in the DFT code, 2 runs (68 atoms): 482 to 1,165 s each on 8 vCPUs (AMD EPYC).", "r²SCAN+rVV10 relaxation (68 atoms): 393 s on 8 vCPUs (AMD EPYC).", "r²SCAN+rVV10 forces at displaced structures, for vibrations, in the DFT code (68 atoms): 3,135 s on 8 vCPUs (AMD EPYC).", "r²SCAN+rVV10 single point (68 atoms): 840 s on 8 vCPUs (Intel Xeon).", "rev-vdW-DF2 relaxation (68 atoms): 345 s on 8 vCPUs (Intel Xeon).", "rev-vdW-DF2 single point (68 atoms): 160 s on 8 vCPUs (Intel Xeon).", "vdW-DF2 relaxation (68 atoms): 332 s on 8 vCPUs (Intel Xeon).", "vdW-DF2 single point (68 atoms): 204 s on 8 vCPUs (Intel Xeon).", "RPBE relaxation (68 atoms): 688 s on 8 vCPUs (Intel Xeon).", "RPBE single point (68 atoms): 98 s on 8 vCPUs (AMD EPYC)."]}